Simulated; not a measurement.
{"formula": "BaSm2PtO5", "space_group": "P4/mbm", "property": "point defect", "of": {"defect": "Pt on Sm's site"}, "method": {"name": "r²SCAN supercell at one k-point, searched from several starting structures in PBEsol, relaxed in VASP, given its energies by single points in our DFT code, corrected for its size, and set against HSE06's band edges", "program": "VASP 6.6.1 for the supercells' structures, with our DFT code for their energies, our DFT code for the band edges and the permittivity, and pydefect 0.10.1 for the correction", "known_error": "This sort of defect wasn't checked systematically, but donors' levels deeper than 0.1 eV were 0.4 eV from measured ones on average, and anion vacancies' 0.6 eV; formation energies were 0.5 eV off for Schottky and Frenkel pairs, nearly all in halides, and a like calculation of neutral oxygen vacancies was 0.8 eV off. All those tests but the oxygen vacancies' had VASP's energies for the supercells, and not our DFT code's. The cells weren't relaxed again in our DFT code, which would usually change the energies only slightly. A capture's relaxation and emission peak are more sensitive to that."}, "notes": ["Charges from +1 to −3 were calculated, in a supercell of 72 atoms whose images lie 11.1 Å apart. There, at one mean-value k-point, away from Γ, VASP relaxed 20 defect structures with PBEsol, and then, with r²SCAN, the best at each charge that the defect held. A relaxation stops, often at its first step in the second functional, once it is predicted to gain under 4 meV more in the first or 8 meV in the second, and that gain is counted. One that runs out of steps may have up to 50 meV left. The size correction (after Kumagai and Oba) uses a static permittivity of 23 to 24 by axis.", "Where Pt has a partly filled d or f shell, its levels are less sure, since r²SCAN misplaces such a shell.", "Each charge's spin was chosen at a k-point that splits degenerate levels, and in PBEsol unless another came close there, so a higher one may be the true one. Only the nearest neighbours are listed, so longer bonds may be left out. In such a compound of Pt, HSE06's gap may be too wide as well as too narrow, and the levels' depths err with it. The edges' error also passes into the formation energies of charged states, and of those with a shallow or localised carrier.", "The remaining notes are on the crystal's structure and ground state.", "Sm is calculated as trivalent, with its 4f electrons held in the core, so their moment and levels are left out. Its PAW file is pslibrary's, regenerated with an added f projector that was set by agreement with VASP.", "Sm's empty 4f level may really lie below the conduction band, and narrow the gap.", "The gap in r²SCAN is usually too narrow, unless a real 4f level lies inside it.", "With spin–orbit coupling a gap in r²SCAN is usually too narrow, so it needn't be nearer the real one than the gap without.", "The ground state's values with spin–orbit coupling are our DFT code's without it, plus the changes that VASP finds in r²SCAN, since our DFT code can't add it with our PAW files that hold 4f electrons in the core."], "caution": "Some of these results are doubtful; see the notes after them.", "values": {"host_band_gap_eV": 3.9, "stable_charges": null, "transition_levels": [{"charges": "+1/-1", "above_valence_band_eV": null, "below_conduction_band_eV": null}, {"charges": "-1/-2", "above_valence_band_eV": 2.19, "below_conduction_band_eV": 1.71}, {"charges": "-2/-3", "above_valence_band_eV": 2.54, "below_conduction_band_eV": 1.36}], "formation_energy_with_fermi_level_at_valence_band_top_eV": {"+1": null, "0": null, "-1": 3.62, "-2": 5.81, "-3": 8.35}, "formation_energy_with_fermi_level_in_mid_gap_eV": 1.68, "growth_for_these_energies": {"favours_the_defect": "most", "chemical_potentials_from_elements_at_0_K_eV": {"Pt": 0.0, "Sm": -7.51}, "in_equilibrium_with": ["elemental Pt", "solid BaPtO₃ (structure by analogy)", "solid Sm₂Pt₂O₇ from the Materials Project"]}, "opposite_growth": {"chemical_potentials_from_elements_at_0_K_eV": {"Pt": 0.0, "Sm": -6.44}, "in_equilibrium_with": ["elemental Pt", "solid Sm₂O₃ from the Materials Project", "solid BaSm₂O₄ from the Materials Project"], "adds_to_formation_energy_eV": 1.07}, "unpaired_electrons_outside_4f_shells": {"+1": 0, "-1": 0, "-2": 1, "-3": 0}, "capture_of_a_carrier": {"charge_before": -2, "captures": "hole", "zero_phonon_line_eV": 2.19, "relaxation_energy_eV": 0.81, "mean_phonon_energy_meV": 40, "huang_rhys_factor": null, "classical_barrier_to_nonradiative_capture_eV": 0.59, "emission_peak_if_radiative_eV": 1.38, "emission_width_at_300_K_eV": 0.53}}, "structure": {"cell": {"a": 6.683, "c": 5.915}, "sites": [["Ba", "2a", 0, 0, 0], ["Sm", "4h", 0.1734, 0.6734, 0.5], ["Pt", "2d", 0, 0.5, 0], ["O", "2b", 0, 0, 0.5], ["O", "8k", 0.3603, 0.8603, 0.256]], "relaxed_in": "r²SCAN", "starting_structure": "a measured one from the Crystallography Open Database"}, "ground_state": {"method": "r²SCAN", "program": "our DFT code", "energy_above_hull_meV_per_atom": 0, "magnetic_order_without_4f_moments": "none"}, "notes_on_the_results": {"notes": ["Aligned by the mean electrostatic potential, HSE06's valence-band top lies 0.82 eV below r²SCAN's, and its conduction-band bottom 0.17 eV above r²SCAN's, whose gap is 2.91 eV with the supercell's settings. These values leave out spin–orbit coupling, which narrows the ground state's gap by 0.14 eV. The 4f electrons of Sm are held in the core, so any band edge, level or trapping that they would bring is left out. Unless it is said below, a deep level stays put while those edges move, so its depth changes by that edge's shift.", "The formation energies and levels are from single points in our DFT code with r²SCAN, at the same k-point, on the structures that VASP relaxed: the perfect cell's and the defect's at charges of +1, 0, −1, −2 and −3. The elements' energies are our DFT code's too, as the chemical potentials are. The structures, the spins, the orbitals that decide which states count and the relaxation that follows a capture are VASP's. So are r²SCAN's own gap and band edges above, and the energy by which the perfect crystal traps a carrier, which therefore compares only roughly with the energies here. Our DFT code holds the 4f electrons of Sm in the core too, with an f projector that was set by agreement with VASP.", "At a charge of −1, it has 4 O at 2.05 to 2.19 Å, where Sm had 8 O at 2.28 to 2.55 Å (of which 4 O are now 3.13 to 3.60 Å away), and lies 1.0 Å off the site. At a charge of −2, with one unpaired electron and 56% of the atoms' spin on one Pt, it has 3 O at 2.04 to 2.28 Å, where Sm had 8 O at 2.28 to 2.55 Å (of which 5 O are now 2.99 to 3.89 Å away), and lies 1.3 Å off the site. At a charge of +1, it has 5 O at 1.98 to 2.09 Å, where Sm had 8 O at 2.28 to 2.55 Å (of which 3 O are now 2.76 to 3.23 Å away), and lies 0.5 Å off the site. At a charge of −3, it has 2 O at 1.99 to 2.10 Å, where Sm had 8 O at 2.28 to 2.55 Å (of which 6 O are now 2.77 to 3.92 Å away), and lies 1.3 Å off the site.", "At a charge of −2 the defect can capture a hole from the valence-band top, which frees 2.19 eV. The atoms then move, by 6.5 amu^½ Å in mass-weighted distance, and give 0.81 eV to phonons, so the emission peaks at 1.38 eV. Of that relaxation, 0.28 eV is the correction for the cell's size, mostly for the ions' polarisation beyond it. The motion and its forces are only those within the cell. By the forces that set off that motion, the phonons' mean energy is 40 meV, and so the Huang–Rhys factor is 20. That makes the band 0.43 eV wide at half its height in the cold, and 0.53 eV at 300 K. The two states' parabolas cross 0.59 eV up, which is the classical barrier to capture without light. Any error in HSE06's gap passes into these energies. Stiff modes rule the phonons' mean energy, and far softer ones the atoms' motion, so that Huang–Rhys factor can't be trusted. This isn't the light of a transition within Pt's own d or f shells, which wasn't calculated. The hole is taken from its band's edge, though by this method it first traps itself in this crystal, by 0.41 eV, which would lower the zero-phonon line by as much. In our tests in GaN, this method's emission peaks were 0.15 to 0.9 eV too low.", "This method gives each carrier all of its band edge's move from r²SCAN to HSE06, or none of it, though a carrier may really take a part. Carriers that several atoms near the defect share are given none, which may leave the calculated state too low at a charge of +1 and 0. So the energy at a charge of +1 turns on that, and isn't settled. That leaves the list of stable charges and the level (+1/−1) unsettled.", "These numbers aren't settled, and are only for information. With the Fermi level at the valence-band top, the formation energy came out at 1.16 eV at a charge of +1.", "O₂ is taken as no richer than at 1000 K and 1 bar, and all else is at 0 K. With the Fermi level near enough to the conduction-band bottom its energy is below zero, so it would form until it had pushed the Fermi level back.", "At some charges this defect may be lower with a carrier that traps itself beside it, since such a trap wasn't sought at every charge. So the values that this is likeliest to change aren't given, and the others are for the structures that were found.", "The remaining notes are on the crystal's structure and ground state.", "The ground state's band edges weren't searched for again with spin–orbit coupling, so its gap with that may be too wide."]}, "run_times": {"this_property": ["Our DFT code, r²SCAN single point (18 atoms, 36 k-points): 8 s on 4 vCPUs (AMD EPYC).", "Our DFT code, HSE06 single point with band energies (18 atoms, 36 k-points, bands at 3 k-points): 2.1 min on 16 vCPUs (AMD EPYC).", "Our DFT code, r²SCAN single point with band energies (18 atoms, 5×5×5 k-mesh, bands at 4 k-points): 15 s on 4 vCPUs (AMD EPYC).", "Our DFT code, r²SCAN DFPT Γ-point phonons, permittivity and Born charges with their ground state (18 atoms, 36 k-points, 128-point k-mesh for the field's response in a reduced basis): 4.1 min on 16 vCPUs (AMD EPYC).", "pydefect, finite-size charge corrections, 22 runs: 2 s each on 4 vCPUs (Intel Xeon), summing to 44 s.", "Our DFT code, r²SCAN single point, 6 runs (72 atoms, 1 k-point): from 16 s to 33 s (spin-polarised) on 16 vCPUs (Intel Xeon), summing to 2.4 min.", "Its runs, timed or not, include those on the perfect crystal, and any on an element, but not those behind its hull of competing phases."]}}